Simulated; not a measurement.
{"material": "amorphous Si₅₀P₂₆B₂₄ oxide", "nominal_atomic_percent": {"B": 7.97, "O": 66.78, "P": 8.64, "Si": 16.61}, "how_its_cells_were_made": "The learned potential PET-MAD-S 1.6 cooled 6 melts of about 97 atoms (starting temperature 4300 to 4500 K) at 120 K/ps, with its pressure corrected to DFT's, to 45% of their starting temperature, and then to 300 K in a few ps. VASP, in r²SCAN+rVV10 without spin, then relaxed each glass's atoms and volume at 0 K. Springs kept the hot anions from pairing. So fast a quench leaves more disorder than a real glass has, and the composition may really crystallise or unmix.", "cell": "Number 3 of 6. One cell's values scatter about the glass's.", "atoms_in_the_cell": {"B": 8, "O": 64, "P": 8, "Si": 16}, "structure": {"method": "A learned potential's quench, last relaxed in r²SCAN+rVV10 by our DFT code.", "cubic_cell_side_angstrom": 11.345, "positions_angstrom": {"B": [[1.41, 9.8, 10.1], [6.71, 9.48, 2.6], [5.41, 1.65, 9.7], [0.1, 10.22, 2.32], [5.16, 0.77, 5.33], [0.06, 1.01, 5.66], [9.87, 6.89, 7.77], [2.22, 8.87, 1.8]], "O": [[8.16, 0.88, 7.05], [10.66, 6.68, 10.99], [10.96, 5.11, 1.48], [2.72, 10.12, 9.71], [9.43, 7.31, 6.56], [5.36, 4.42, 4.58], [5.82, 11.1, 5.96], [5.81, 1.56, 11.1], [3.41, 5.52, 3.52], [6.49, 1.81, 8.86], [6.55, 4.04, 11.23], [1.69, 5.85, 0.13], [7.94, 3.3, 4.31], [6.48, 2.9, 6.51], [0.68, 2.66, 3.0], [0.54, 10.81, 10.35], [3.94, 1.14, 5.82], [8.1, 2.23, 0.63], [9.93, 9.22, 10.72], [3.68, 10.01, 3.73], [2.56, 7.78, 4.77], [3.78, 3.05, 3.3], [5.6, 9.72, 1.83], [8.6, 3.23, 8.11], [9.79, 5.59, 8.14], [7.35, 8.93, 6.34], [9.18, 8.62, 4.42], [10.67, 1.06, 4.49], [9.62, 11.2, 8.97], [6.65, 9.73, 3.94], [6.02, 2.63, 1.96], [11.28, 3.5, 8.22], [2.71, 7.67, 2.2], [3.23, 3.21, 0.49], [9.85, 1.63, 2.24], [0.59, 0.16, 2.48], [4.71, 0.28, 9.34], [11.16, 4.37, 10.51], [9.67, 10.01, 6.61], [5.63, 1.37, 4.2], [0.89, 9.16, 2.02], [9.72, 5.27, 3.76], [4.88, 8.66, 5.62], [3.0, 4.04, 5.55], [10.12, 10.02, 2.48], [10.43, 7.81, 8.6], [7.74, 0.18, 2.07], [2.65, 1.15, 10.45], [7.68, 5.2, 5.68], [1.41, 0.97, 5.6], [1.95, 3.37, 9.59], [10.03, 7.39, 2.31], [9.55, 0.27, 0.24], [4.19, 0.67, 2.12], [4.33, 2.69, 9.52], [2.54, 0.57, 8.01], [0.82, 6.28, 3.53], [11.24, 1.9, 10.2], [1.07, 8.49, 10.14], [3.03, 9.82, 1.24], [10.04, 3.98, 6.0], [10.79, 0.95, 6.87], [7.79, 8.79, 2.11], [2.7, 10.09, 6.13]], "P": [[3.79, 4.22, 4.35], [8.72, 0.97, 1.35], [0.37, 3.17, 9.67], [0.27, 5.54, 0.13], [3.2, 0.19, 9.35], [11.21, 1.46, 3.05], [3.12, 2.72, 10.48], [6.55, 2.72, 0.49]], "Si": [[2.67, 0.34, 6.37], [10.75, 6.03, 2.81], [2.35, 6.76, 3.5], [9.87, 4.08, 7.6], [4.19, 10.4, 2.22], [8.95, 4.48, 4.89], [10.85, 8.03, 10.13], [6.72, 3.91, 5.27], [4.87, 1.92, 2.86], [10.24, 10.8, 10.38], [3.43, 9.1, 5.05], [6.19, 9.6, 5.46], [7.42, 2.2, 7.65], [8.91, 8.73, 5.99], [9.52, 0.08, 7.38], [9.24, 8.69, 2.82]]}}, "density": {"method": "The volume that VASP's r²SCAN+rVV10 gave after the learned potential's quench.", "known_error": "It was 4% from the measured density (root mean square) in 45 oxide glasses and dense films.", "caution": "Some of these results are doubtful; see the notes after them.", "g_per_cm3": 2.06, "notes_on_the_results": {"caution": ["In this cell, 11% of the volume lies over 2.2 Å from any atom, where another cell of this glass has 2%. Such holes can put the density, the conductivity and the dielectric constants far under a dense film's."]}}, "thermal_conductivity": {"method": "Calculated by the harmonic theory of Allen and Feldman, in r²SCAN+rVV10 without spin, by our plane-wave PAW DFT code. That relaxed the cell's atoms again at its volume, to 0.003 eV/Å, and found its force constants by perturbation theory, at 500 eV and Γ. They were interpolated to 4×4×4 wavevectors, with the long-ranged forces of the Born charges. A mode's diffusivity sums its couplings to the others by the heat flux, and we gave that sum's delta function a Gaussian's standard deviation of 1.7 meV, which is four spacings of the lower half of the modes. The modes have Bose–Einstein statistics, and the structure is frozen at every temperature. Anharmonicity, the long free paths of sound waves, any electrons' heat and a film's interfaces are left out.", "known_error": "It usually reads low, and it failed its check on films. For about 55 bulk oxide glasses at room temperature, it gave a median 0.8 of the measured value, and 0.65 to 1.1 for eight in ten. About a quarter of those were measured as diffusivities, which we multiplied by our own heat capacities. For 19 oxide and nitride films the median was 0.8 too, but that range was 0.5 to 1.6, and it predicted the changes between one laboratory's films no better than assuming none. In–Zn and In–Ga–Zn oxides read 0.45 to 0.75, and no oxide of Hf or Zr could be checked. Other temperatures are nearly unchecked, and the cold values can be much lower still, as Si₃N₄'s was at 100 K.", "cautions": ["Some of these results are doubtful; see the notes after them."], "at_300_k_w_per_m_k": 0.687, "along_x_y_and_z_at_300_k_w_per_m_k": [0.791, 0.635, 0.634], "by_temperature_w_per_m_k": {"100 K": 0.351, "150 K": 0.475, "200 K": 0.566, "250 K": 0.634, "300 K": 0.687, "400 K": 0.762, "500 K": 0.812, "600 K": 0.845}, "notes_on_the_results": {"cautions": ["In this cell, some interpolated modes away from Γ are imaginary, and are left out."]}}, "dielectric_response": {"method": "Perturbation theory in r²SCAN+rVV10 by our DFT code, on a shifted 2×2×2 mesh, with the ions' part from the harmonic modes at Γ. One soft mode can dominate that part in a cell.", "known_error": "These weren't themselves checked against measurements. In 356 oxide cells both constants were a median 2% above those of a method in VASP, whose static constant erred by about 25% against measured oxides. That one was 1.6 to 1.8 times too high for five of nine films with much La or Zr, and only 0.4 to 0.6 of the four highest measured constants, those of Nb₂O₅, SrTa₂O₆, LaLuO₃ and a bismuth borate.", "electronic_dielectric_constant": 2.08, "static_dielectric_constant": 3.79, "mean_born_charges_e": {"B": 2.29, "O": -1.52, "P": 3.43, "Si": 3.23}}, "run_times": ["r²SCAN+rVV10 relaxation, perturbation theory with a field and Allen–Feldman sums in our DFT code (96 atoms): 648 s on 16 vCPUs (AMD EPYC)."]}